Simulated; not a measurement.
{"property": "hyperfine couplings of a paramagnetic defect, as ESR and ENDOR would see them", "host": "α-Al₂O₃", "formula": "Al2O3", "defect": "La on a site of Al next to La on a site of Al", "symbol": "La_Al–La_Al", "charge": -1, "spin_S": "1/2", "method": "Every coupling is calculated by DFT, and not measured, in the plane-wave PAW program VASP 6.6.1 (a patched build), with the tensors as in Szász, Hornos, Marsman and Gali (Phys. Rev. B 88, 075202). Each is under its method's name: the screened hybrid HSE06; DD-PBE0, an unscreened hybrid with a share of 1/ε∞ = 0.322 of exact exchange (with ε∞ from r²SCAN in our DFT code); the meta-GGA r²SCAN; or the GGA PBEsol. With less exact exchange a trapped carrier tends to spread further. The cell has 190 sites, on r²SCAN's lattice from our DFT code, with the Γ point alone, a cutoff of 400 eV and the PAW files Al_GW, La_GW and O. The starting structure and the spin came from an earlier search over sites, shapes and spins, in r²SCAN and HSE06 in our DFT code. HSE06 relaxed it at that spin, aiming at forces under 0.05 eV/Å. Each method was then made self-consistent at that one structure and spin, from HSE06's orbitals. The contact term includes VASP's perturbative term for the core's polarisation at O, which VASP finds with a GGA's potential in every method. It leaves out the frozen core's polarisation at Al and La. No quadrupole coupling is given for La, as the field gradient there depends too much on the PAW file or on spin–orbit coupling. The calculation is scalar-relativistic, with no spin–orbit coupling, and so has no g shift and no orbital term. It has no vibrations either. Nuclear spins, moments and abundances are from EasySpin's table, after Stone (IAEA INDC(NDS)-0658 and 0650).", "lab_check": "Couplings of a host's own d metal, or of a guest like it, with spin in its d shell are hardly checked, and may be as poor as those of other transition metals. For transition-metal guests' own nuclei, the method missed its check against 28 measured couplings: HSE06's median error in a coupling's size was 39%, with 8 within 30%. DD-PBE0's was 39%, r²SCAN's 51% and PBEsol's 48%. Even the 16 d³ and d⁵ ions of V to Fe, which have little orbital moment, were all too small in size in HSE06, by 30 to 57%. The 5 d⁷ and d⁸ ions of Co, Ni and Cu, whose orbital term is left out, were all too large, by 15 to 216%. For nuclei other than transition-metal guests' own, the method passed its check against 73 measured couplings of 45 centres: HSE06's median error in a coupling's size was 7%, with 65 within 30%. DD-PBE0's was 7%, r²SCAN's 10% and PBEsol's 19%. HSE06's median error in 16 measured quadrupole couplings' sizes was 8%, and 58 of 71 centres had the point group of their source's model. Signs weren't checked, and many of the measured values were read from abstracts or from others' tables. Another 8 measured centres have no finished calculation.", "known_error": "In tests in HSE06 on a few centres, the largest coupling of the atom with the most spin changed by up to 7% in a cell twice as large (5 centres, in SiC, AlN, Si₃N₄ and HfO₂), by up to 3% with a higher cutoff and finer grids (9 centres), and by under 1% when relaxed further (10). In the first two of those tests, weaker couplings changed by up to 11% and 6%. All of those were at the Γ point. For five more centres in smaller cells of InGaZnO₄, In₂O₃ and ZnO, three of them at a mean-value point, the higher cutoff and finer grids changed none by over 4%. In narrower gaps the spin reaches further, and the errors are larger: for Se⁺ in Si, in PBEsol, 512 sites on a mesh changed the nearest Si's coupling by about 20%, and a weaker one by over a factor of two. Each PAW file was tested on a few small radicals or free ions, against all-electron X2C in PySCF in the same functional, with the coupling's operator by our own code. Each isotope below has VASP's error in a for the worst test with s-like spin, and for the worst with pure p or d spin, whose a comes from polarisation alone, where there was such a test. Those errors are percentages of the all-electron HSE06 value, and a positive one lies on the side away from zero. With p or d spin, much of r²SCAN's and PBEsol's difference from HSE06 in a is this error in the core's treatment, so b and the atoms' spins compare the functionals more fairly. The field gradients weren't tested in that way. Quadrupole couplings of B, Zn, Ga, Ge and In may be somewhat off. Searching 61 defects again, with three times the random moves, found a lower state at 7 of their 183 stable charges (4%).", "definitions": "Couplings are for H = S·A·I, with the state's whole spin S, and include the sign of the isotope's magnetic moment. The isotropic part a is the contact term. The axial part b is half of the dipolar principal value of largest size, so an axial tensor has a + 2b along its axis and a − b across it. At g = 2, 28.0 MHz splits a line by 1 mT. Vzz is the electric field gradient's principal value of largest size, and η is |Vxx − Vyy|/|Vzz|. In the methods other than HSE06, b and Vzz are from the principal values whose axes lie nearest to HSE06's. An atom's spin is the net spin, in electrons, of all the space that is nearer to it than to any other atom, so a vacancy's is shared among its neighbours. The parts by angular momentum are those within its PAW sphere, which misses much of a diffuse orbital and can take in some of a neighbour's. Places are in Å from the defect's middle. They and the axes are in the Cartesian frame of the primitive cell below. A small v is a vacancy.", "notes": ["Spin lies in the d shell of La. Except in high-spin d⁵ and octahedral d³, the missing orbital term can change its couplings by up to a factor of three, or even their sign.", "The quadrupole coupling of Al may be somewhat too small, through its PAW file."], "structure_in_HSE06": {"in_words": "One La lies 0.55 Å from a 6-fold site of Al, with 9 O at 2.17 to 3.02 Å. One La lies 0.41 Å from a 6-fold site of Al, with 10 O at 2.18 to 3.04 Å. Those two atoms are 3.29 Å apart.", "atoms_as_element_x_y_z_spin": ["La 1.12 0.65 -1.01 0.26", "La -1.12 -0.65 1.01 0.30", "O -1.04 0.75 -0.88 0.06", "O 2.17 2.53 -0.67 0.02", "O -2.16 1.21 1.51 0.02", "O 2.39 -1.10 -0.69 0.01", "O -2.30 -2.45 1.45 0.02", "O 1.00 -0.86 1.56 0.10", "O -0.37 -2.06 -0.85 0.07", "O 0.36 -0.64 -2.98 0.00", "O 0.47 2.03 -2.98 0.01", "O 2.75 0.59 -2.96 0.01", "O -2.81 -0.86 -0.87 0.00"]}, "spin_on_all_atoms_by_element": {"HSE06": {"Al": 0.08, "La": 0.56, "O": 0.37}, "DD-PBE0": {"Al": 0.07, "La": 0.56, "O": 0.37}, "r²SCAN": {"Al": 0.08, "La": 0.58, "O": 0.34}, "PBEsol": {"Al": 0.17, "La": 0.44, "O": 0.39}}, "isotopes": {"¹³⁹La": {"I": "7/2", "γ/2π_MHz/T": 6.061, "Q_barn": 0.2, "natural_abundance_percent": 99.91, "tests_on_radicals": {"with pure d spin": "none", "with s-like spin": {"all_electron_a_in_HSE06_MHz": 2920, "VASP's_error_percent": {"HSE06": -8, "r²SCAN": -11, "PBEsol": -17}}, "VASP's_error_in_b_in_HSE06_percent": -2}}, "¹⁷O": {"I": "5/2", "γ/2π_MHz/T": -5.774, "Q_barn": -0.0256, "natural_abundance_percent": 0.038, "tests_on_radicals": {"with s-like spin": {"all_electron_a_in_HSE06_MHz": -275, "VASP's_error_percent": {"HSE06": 3, "r²SCAN": 15, "PBEsol": 6}}, "with pure p spin": {"all_electron_a_in_HSE06_MHz": -58.8, "VASP's_error_percent": {"HSE06": 5, "r²SCAN": 69, "PBEsol": 19}}, "VASP's_error_in_b_in_HSE06_percent": 2}}, "²⁷Al": {"I": "5/2", "γ/2π_MHz/T": 11.103, "Q_barn": 0.1466, "natural_abundance_percent": 100.0, "tests_on_radicals": {"with s-like spin": {"all_electron_a_in_HSE06_MHz": 640, "VASP's_error_percent": {"HSE06": -1, "r²SCAN": -5, "PBEsol": 0}}, "with pure p spin": {"all_electron_a_in_HSE06_MHz": -118, "VASP's_error_percent": {"HSE06": 4, "r²SCAN": 11, "PBEsol": -4}}, "VASP's_error_in_b_in_HSE06_percent": 0}}}, "about_the_shells": "No symmetry was imposed on the runs. The approximate point group has those of the crystal's operations that keep the nearby atoms within 0.07 Å (0.2 Å in a flexible network, if its bonds match), and the main spins and their couplings within 15%, in HSE06 or on a mesh if one was run. Spins and tensors are averaged over it, since the supercell and its k-point often have less symmetry than the defect. Where they split like nuclei by more than that, the group found is too low. A shell is the nuclei of one element that lie about as far from the defect's middle and whose principal values match within about 5% of the largest, by symmetry or by chance. Its values are their mean, and its place, neighbours and axis are those of one of them. Only the defect's own atoms, those with the most spin and the most strongly coupled are given, and none that lies nearly as close to the defect's image in the next cell. The values are for one frozen structure, whose spin can be gathered on fewer atoms than ESR finds. A real centre that hops or tunnels between like distortions shows their average, and one on another of the host's sites may differ.", "approximate_point_group": "C1", "shells": [{"nucleus": "¹³⁹La", "count": 1, "role": "the defect's own", "place_Å": "1.12 0.65 -1.01", "from_the_nearest_atom_with_the_most_spin_Å": 3.29, "neighbours": "9 O at 2.17 to 3.02 Å", "spin_on_each_atom": {"HSE06": 0.258, "DD-PBE0": 0.258, "r²SCAN": 0.273, "PBEsol": 0.206}, "spin_in_its_sphere_in_HSE06": {"s": 0.006, "p": 0.018, "d": 0.151, "f": 0.038}, "isotropic_a_MHz": {"HSE06": 225, "DD-PBE0": 211, "r²SCAN": 304, "PBEsol": 327}, "axial_b_MHz": {"HSE06": 33.2, "DD-PBE0": 33.8, "r²SCAN": 29.7, "PBEsol": 25.8}, "principal_values_in_HSE06_MHz": [291, 199, 184], "axis_of_b_in_HSE06": "0.51 0.71 -0.49"}, {"nucleus": "¹³⁹La", "count": 1, "role": "the defect's own and the one with the most spin in HSE06", "place_Å": "-1.12 -0.65 1.01", "neighbours": "10 O at 2.18 to 3.04 Å", "spin_on_each_atom": {"HSE06": 0.299, "DD-PBE0": 0.301, "r²SCAN": 0.307, "PBEsol": 0.235}, "spin_in_its_sphere_in_HSE06": {"s": 0.004, "p": 0.009, "d": 0.194, "f": 0.053}, "isotropic_a_MHz": {"HSE06": 141, "DD-PBE0": 112, "r²SCAN": 229, "PBEsol": 292}, "axial_b_MHz": {"HSE06": 8.13, "DD-PBE0": 8.07, "r²SCAN": 7.83, "PBEsol": 8.02}, "principal_values_in_HSE06_MHz": [157, 138, 128], "axis_of_b_in_HSE06": "-0.43 -0.56 0.71"}, {"nucleus": "¹⁷O", "count": 1, "place_Å": "-0.37 -2.06 -0.85", "from_the_nearest_atom_with_the_most_spin_Å": 2.45, "neighbours": "3 Al at 1.81 to 2.01 Å and 1 La at 2.45 Å", "spin_on_each_atom": {"HSE06": 0.066, "DD-PBE0": 0.067, "r²SCAN": 0.062, "PBEsol": 0.05}, "spin_in_its_sphere_in_HSE06": {"s": 0.006, "p": 0.013}, "isotropic_a_MHz": {"HSE06": -57.1, "DD-PBE0": -55.8, "r²SCAN": -57.0, "PBEsol": -68.6}, "core's_part_of_a_in_HSE06_MHz": 1.38, "axial_b_MHz": {"HSE06": -3.4, "DD-PBE0": -3.57, "r²SCAN": -3.3, "PBEsol": -2.21}, "principal_values_in_HSE06_MHz": [-63.9, -53.8, -53.5], "axis_of_b_in_HSE06": "0.60 0.77 0.20", "quadrupole_coupling_eQVzz/h_MHz": {"HSE06": 3.73, "DD-PBE0": 3.74, "r²SCAN": 3.65, "PBEsol": 3.61}, "η_in_HSE06": 0.54}, {"nucleus": "²⁷Al", "count": 1, "place_Å": "-1.18 -3.50 -1.59", "from_the_nearest_atom_with_the_most_spin_Å": 3.86, "neighbours": "6 O at 1.81 to 1.99 Å", "spin_on_each_atom": {"HSE06": 0.009, "DD-PBE0": 0.009, "r²SCAN": 0.009, "PBEsol": 0.011}, "spin_in_its_sphere_in_HSE06": {"s": 0.006, "p": 0.003, "d": 0.001}, "isotropic_a_MHz": {"HSE06": 54.5, "DD-PBE0": 50.1, "r²SCAN": 55.9, "PBEsol": 78.3}, "axial_b_MHz": {"HSE06": 1.59, "DD-PBE0": 1.63, "r²SCAN": 1.5, "PBEsol": 1.1}, "principal_values_in_HSE06_MHz": [57.7, 53.0, 52.9], "axis_of_b_in_HSE06": "0.33 0.81 0.49", "quadrupole_coupling_eQVzz/h_MHz": {"HSE06": -5.49, "DD-PBE0": -5.57, "r²SCAN": -5.2, "PBEsol": -4.78}, "η_in_HSE06": 0.39}, {"nucleus": "¹⁷O", "count": 1, "place_Å": "1.00 -0.86 1.56", "from_the_nearest_atom_with_the_most_spin_Å": 2.2, "neighbours": "3 Al at 1.79 to 1.98 Å and 1 La at 2.20 Å", "spin_on_each_atom": {"HSE06": 0.095, "DD-PBE0": 0.098, "r²SCAN": 0.087, "PBEsol": 0.066}, "spin_in_its_sphere_in_HSE06": {"s": 0.005, "p": 0.024}, "isotropic_a_MHz": {"HSE06": -44.3, "DD-PBE0": -44.9, "r²SCAN": -44.2, "PBEsol": -45.4}, "core's_part_of_a_in_HSE06_MHz": 3.77, "axial_b_MHz": {"HSE06": -6.18, "DD-PBE0": -6.5, "r²SCAN": -5.65, "PBEsol": -3.71}, "principal_values_in_HSE06_MHz": [-56.7, -38.4, -37.9], "axis_of_b_in_HSE06": "-0.06 -0.15 0.99", "quadrupole_coupling_eQVzz/h_MHz": {"HSE06": 3.74, "DD-PBE0": 3.77, "r²SCAN": 3.75, "PBEsol": 3.77}, "η_in_HSE06": 0.74}, {"nucleus": "²⁷Al", "count": 1, "place_Å": "1.35 -2.10 2.82", "from_the_nearest_atom_with_the_most_spin_Å": 3.39, "neighbours": "6 O at 1.80 to 2.06 Å", "spin_on_each_atom": {"HSE06": 0.006, "DD-PBE0": 0.006, "r²SCAN": 0.006, "PBEsol": 0.008}, "spin_in_its_sphere_in_HSE06": {"s": 0.004, "p": 0.002, "d": 0.001}, "isotropic_a_MHz": {"HSE06": 35.8, "DD-PBE0": 33.0, "r²SCAN": 35.8, "PBEsol": 56.2}, "axial_b_MHz": {"HSE06": 1.26, "DD-PBE0": 1.32, "r²SCAN": 1.14, "PBEsol": 0.76}, "principal_values_in_HSE06_MHz": [38.3, 34.5, 34.5], "axis_of_b_in_HSE06": "-0.35 0.76 -0.55", "quadrupole_coupling_eQVzz/h_MHz": {"HSE06": -11.6, "DD-PBE0": -11.7, "r²SCAN": -11.1, "PBEsol": -10.7}, "η_in_HSE06": 0.15}, {"nucleus": "²⁷Al", "count": 1, "place_Å": "1.26 -2.21 0.13", "from_the_nearest_atom_with_the_most_spin_Å": 2.98, "neighbours": "6 O at 1.79 to 2.08 Å", "spin_on_each_atom": {"HSE06": 0.038, "DD-PBE0": 0.038, "r²SCAN": 0.036, "PBEsol": 0.034}, "spin_in_its_sphere_in_HSE06": {"s": 0.002, "p": 0.005, "d": 0.005}, "isotropic_a_MHz": {"HSE06": 23.4, "DD-PBE0": 19.8, "r²SCAN": 26.1, "PBEsol": 54.9}, "axial_b_MHz": {"HSE06": 3.45, "DD-PBE0": 3.42, "r²SCAN": 3.25, "PBEsol": 2.88}, "principal_values_in_HSE06_MHz": [30.3, 20.2, 19.7], "axis_of_b_in_HSE06": "-0.53 0.84 -0.12", "quadrupole_coupling_eQVzz/h_MHz": {"HSE06": 6.03, "DD-PBE0": 6.07, "r²SCAN": 5.86, "PBEsol": 5.93}, "η_in_HSE06": 0.79}, {"nucleus": "¹⁷O", "count": 1, "place_Å": "-2.80 -0.60 3.55", "from_the_nearest_atom_with_the_most_spin_Å": 3.04, "neighbours": "4 Al at 1.87 to 2.04 Å", "spin_on_each_atom": {"HSE06": 0.016, "DD-PBE0": 0.016, "r²SCAN": 0.014, "PBEsol": 0.016}, "spin_in_its_sphere_in_HSE06": {"s": 0.002, "p": 0.003}, "isotropic_a_MHz": {"HSE06": -18.4, "DD-PBE0": -16.3, "r²SCAN": -19.5, "PBEsol": -35.1}, "core's_part_of_a_in_HSE06_MHz": 0.26, "axial_b_MHz": {"HSE06": -0.89, "DD-PBE0": -0.94, "r²SCAN": -0.87, "PBEsol": -0.53}, "principal_values_in_HSE06_MHz": [-20.2, -17.6, -17.5], "axis_of_b_in_HSE06": "-0.52 -0.06 0.85", "quadrupole_coupling_eQVzz/h_MHz": {"HSE06": 1.97, "DD-PBE0": 1.98, "r²SCAN": 1.87, "PBEsol": 1.75}, "η_in_HSE06": 0.41}], "agreement_between_methods": {"about": "Each is against HSE06. The overlap is 1 − Σ|s − s′|/Σ(|s| + |s′|) over all atoms, and is 1 where their spins are the same. The counts and the mean are over the shells above that have a principal value of 5 MHz or more in HSE06, and the mean is of the changes' sizes, in the principal value whose axis lies nearest to that of HSE06's largest.", "DD-PBE0": {"overlap_of_the_atoms'_spins": 0.99, "shells_with_the_same_sign_of_a": "8 of 8", "same_strongest_shell": true, "mean_change_in_the_largest_principal_value_percent": 8}, "r²SCAN": {"overlap_of_the_atoms'_spins": 0.96, "shells_with_the_same_sign_of_a": "8 of 8", "same_strongest_shell": true, "mean_change_in_the_largest_principal_value_percent": 12}, "PBEsol": {"overlap_of_the_atoms'_spins": 0.79, "shells_with_the_same_sign_of_a": "8 of 8", "same_strongest_shell": true, "mean_change_in_the_largest_principal_value_percent": 52}}, "host_crystal": {"space_group": "R-3c", "primitive_cell_Å": ["-4.7596 0.0000 0.0000", "2.3798 -4.1219 0.0000", "-2.3798 1.3740 4.3321"], "supercell_matrix": [[-2, -3, -1], [0, 2, -1], [3, 0, -1]], "nearest_image_Å": 12.7}, "run_times": ["a rough start in PBEsol or PBEsol+U, an HSE06 relaxation, and the couplings in HSE06 and then in the three other methods, in VASP (190 atoms): 6,725 s on 16 vCPUs (AMD EPYC)."]}